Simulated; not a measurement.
{"formula": "Al2WO6", "space_group": "P4_2/mnm", "property": "effective masses", "method": {"name": "r²SCAN without spin–orbit coupling or phonons, as the bare bands' conductivity masses, averaged over each edge's carriers at 300 K", "program": "The DFT code and BoltzTraP2 26.3.1", "known_error": "In our tests against HSE06 with spin–orbit coupling, r²SCAN's mean masses were 8% off for the electrons of 12 semiconductors and 13% off for the holes of nine, which were mostly too light."}, "notes": ["A carrier's mass is the harmonic mean over directions.", "The distance to the next band is the least at one k-point, among the states within 0.1 eV of the edge.", "The remaining notes are on the crystal's structure and ground state.", "The gap in r²SCAN is typically 20 to 30% too narrow, by our tests."], "values": {"electron_mass_mₑ": 1.0, "electron_masses_by_direction_mₑ": {"in the ab plane": 1.8, "along c": 0.56}, "electron_density_of_states_mass_mₑ": 1.2, "effective_density_of_conduction_states_at_300_K_per_cm3": 3.2e+19, "conduction_bottom_at": "Γ", "distance_to_the_next_conduction_band_eV": 0.98, "hole_mass_mₑ": 1.7, "hole_masses_by_direction_mₑ": {"in the ab plane": 1.5, "along c": 2.2}, "hole_density_of_states_mass_mₑ": 1.7, "effective_density_of_valence_states_at_300_K_per_cm3": 5.6e+19, "valence_top_at": "Γ", "distance_to_the_next_valence_band_eV": 0.39}, "structure": {"cell": {"a": 4.486, "c": 8.604}, "sites": [["Al", "4e", 0, 0, 0.3359], ["W", "2a", 0, 0, 0], ["O", "4f", 0.3048, 0.3048, 0], ["O", "8j", 0.3017, 0.3017, 0.3338]], "relaxed_in": "r²SCAN", "starting_structure": "a calculated one from the Alexandria database"}, "ground_state": {"method": "r²SCAN", "program": "dft", "energy_above_hull_meV_per_atom": 13, "magnetic_order": "none"}, "run_times": {"this_property": ["r²SCAN single point with band energies, 2 runs (18 atoms, 75 k-points): 6 s (bands at 40 k-points) and 6 s (bands at 9 k-points) on 4 vCPUs (AMD EPYC).", "r²SCAN single point with band energies, 4 runs (18 atoms, 75 k-points): from 5 s (bands at 132 k-points) to 14 s (bands at 320 k-points) on 16 vCPUs (AMD EPYC), summing to 35 s.", "BoltzTraP2, band interpolation and Boltzmann transport (18 atoms, 3 bands, 249 irreducible k-points): 8 s on 4 vCPUs (Intel Xeon).", "Together these used 11 vCPU-minutes."]}}